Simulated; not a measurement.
{"formula": "SrSi2", "space_group": "P4_332", "property": "surface energy and work function", "of": {"face": "(2 1 0)", "termination": "Si, with Si at 0.55 Å and Si at 0.73 Å beneath it as cut"}, "method": {"name": "r²SCAN on a slab", "program": "dft", "known_error": "In our r²SCAN tests, work functions were 0.2 eV too low on average and up to 0.7 (37 faces of 16 crystals), and five elements' mean surface energies within 21% of measurement; compounds' are untested."}, "notes": ["The surface stress is rough: in our test on one face of a metal, it went from 0.8 to 1.9 N/m with the mesh and the thickness.", "The cut breaks 16.7 Sr–Si (3.26 to 3.36 Å), 8.4 Sr–Sr (4.01 Å) and 4.2 Si–Si (2.39 Å) bonds per nm², for the two new faces together.", "The slab is bare and stoichiometric. A learned potential (PET-OMat) chose its cut and starting positions, from which r²SCAN relaxed it. A reconstruction may have been missed, and no other thickness was tried."], "caution": "The crystal's structure or ground state is in some doubt; see the notes after the results.", "structure": {"cell": {"a": 6.544}, "sites": [["Sr", "4a", 0.125, 0.125, 0.125], ["Si", "8c", 0.4218, 0.4218, 0.4218]], "relaxed_in": "r²SCAN", "starting_structure": "a measured one from the Crystallography Open Database", "slab": {"atoms": 48, "thickness_A": 11.7, "surface_cell": {"a": 6.54, "b": 14.63, "gamma": 90.0}}}, "values": {"surface_energy_J_per_m2": 0.8, "work_function_eV": 3.58, "tensile_surface_stress_averaged_over_directions_N_per_m": 1.1, "outer_atoms_move_out_from_slab_middle_A": {"Si": -0.16}}, "ground_state": {"method": "r²SCAN", "program": "dft", "energy_above_hull_meV_per_atom": 0, "magnetic_order": "none"}, "notes_on_the_results": {"notes": ["The remaining notes are on the crystal's structure and ground state.", "The ground state's bands, in r²SCAN, touch or overlap only slightly, and that functional can close a real gap."]}, "run_times": {"this_property": ["The learned potential PET-OMat, first guess at the structure, which DFT may not use (12 atoms): 9 s on 4 vCPUs (Intel Xeon).", "The learned potential PET-OMat, screening and relaxations of candidate slabs, 3 runs (at most 112 atoms): from 36 s (1 face) to 3.4 min (9 faces) on 16 vCPUs, summing to 4.8 min.", "r²SCAN relaxation in a fixed cell, 4 runs (cell with vacuum): from 45 s (36 atoms, 24 k-points, 5 steps) to 85 s (48 atoms, 18 k-points, 6 steps) on 16 vCPUs (AMD EPYC), summing to 4.2 min.", "r²SCAN single point, 4 runs (cell with vacuum): from 41 s (36 atoms, 54 k-points) to 83 s (48 atoms, 36 k-points) on 16 vCPUs (AMD EPYC), summing to 4.0 min.", "r²SCAN single point, 3 runs (12 atoms): from 53 s (810 k-points) to 2.1 min (828 k-points) on 4 vCPUs (AMD EPYC), summing to 5.1 min.", "Together these used 3.8 vCPU-hours.", "These runs were for 4 cuts of its faces together."]}}